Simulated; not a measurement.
{"formula": "PrRh2B2C", "space_group": "I4/mmm", "property": "electric field gradients and quadrupole couplings", "method": {"name": "r²SCAN", "program": "our DFT code", "known_error": "In our tests on 74 crystals, 83 quadrupole couplings of various elements lay typically 10% from the measured ones, and within 25% four times in five, though small ones can be far off."}, "notes": ["The gradients are for atoms at rest. Vzz is the tensor's principal value of largest size. A coupling is the size of eQVzz/h, for the isotope's tabulated quadrupole moment Q (Stone, IAEA, INDC(NDS)-0833, 2021).", "In our tests on five metals of lanthanides with 4f in the core, each relaxed in both codes, our DFT code's and VASP's gradients at atoms other than the lanthanide and Pt differed by up to a quarter, and small ones and their asymmetries by more.", "Any hyperfine field from the 4f moments of Pr is left out.", "The remaining notes are on the crystal's structure and ground state.", "Pr is calculated as trivalent, with its 4f electrons held in the core, so their moment and levels are left out. Its PAW file is pslibrary's, regenerated with an added f projector that was set by agreement with VASP."], "caution": "Some of these results are doubtful; see the notes after them.", "structure": {"cell": {"a": 3.861, "c": 10.287}, "sites": [["Pr", "2a", 0, 0, 0], ["Rh", "4d", 0, 0.5, 0.25], ["B", "4e", 0, 0, 0.3541], ["C", "2b", 0, 0, 0.5]], "relaxed_in": "r²SCAN", "starting_structure": "a calculated one from the Materials Project"}, "values": {"sites": {"Pr": {"Vzz_1e21_V_per_m2": null}, "Rh": {"Vzz_1e21_V_per_m2": 12.5, "asymmetry": 0.0}, "B": {"Vzz_1e21_V_per_m2": -1.49, "asymmetry": 0.0, "Vzz_axis": "along c (towards a neighbouring C)", "isotope": "11B", "quadrupole_coupling_size_MHz": 1.46, "highest_NQR_line_MHz": 0.731}, "C": {"Vzz_1e21_V_per_m2": -2.76, "asymmetry": 0.0}}}, "ground_state": {"method": "r²SCAN", "program": "our DFT code", "energy_above_hull_meV_per_atom": 0, "magnetic_order_without_4f_moments": "none"}, "notes_on_the_results": {"notes": ["In 10²¹ V/m², Vzz comes out as +2.11 (asymmetry 0.00) at Pr. That isn't given as a value, since the 4f electrons are frozen as a round shell, which leaves out their own gradient.", "By Löwdin's projections, B's p orbital along the axis of Vzz holds 0.93 electrons, and the two across it 0.80 each on average. These counts move charge from anions to cations, so they compare only between sites with like neighbours, and to about 0.03 electron. In our tests an imbalance of under 0.2 electron followed the gradient poorly.", "At Rh and C, a coarser mesh of k-points may change the gradient by up to a quarter, or by 0.04 × 10²¹ V/m² where it is small."]}, "run_times": {"this_property": ["Our DFT code, r²SCAN single point with electric field gradients (6 atoms, 5,400 k-points): 9 s on 16 vCPUs (AMD EPYC).", "Our DFT code, r²SCAN single point with electric field gradients (6 atoms, 3,087 k-points): 14 s on 4 vCPUs (AMD EPYC).", "Our DFT code, r²SCAN single point (6 atoms, 1,125 k-points): 9 s on 4 vCPUs (AMD EPYC).", "Together these used 3.9 vCPU-minutes."]}}